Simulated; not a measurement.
{"formula": "Y5Au2Te2", "space_group": "Cmce", "property": "orbital make-up of the electronic states", "method": {"name": "r²SCAN+rVV10, with Löwdin's projections of the states", "program": "our DFT code", "known_error": "In our tests on 61 crystals, our DFT code and VASP agreed within 0.05 eV on a centre and 1 point on a share nine times in ten, but another choice of orbitals often changes a share by 10 to 60% of itself, and typically moves a centre by 0.1 eV, or by 0.3 for an early metal's d and 0.7 for a metal's p."}, "notes": ["Our DFT code projects the states on free atoms' orbitals, made orthogonal by Löwdin's method, and our own script averages over energy, so counts and shares are approximate.", "A shell's centre is the mean energy of the middle 80% of its filled states, over all its element's atoms, and its marks are the means around their 10% and 90% points. Its count includes its share of the bonds, so a formally empty shell has one too.", "Energies are from the Fermi level, and states are counted down to −12 eV, or −17 for Y 4d, Te 5s and Te 5p. A shell may have gaps between its marks, so its centre is a mean and needn't be a level. Weight in a distant band can pull a mark far out, and the centre too.", "Densities of states are of both spins, and are converged to about 5%, except beside narrow peaks and in dips. Those at the Fermi level are averaged over about 0.1 eV, so beside a steep edge they take in its tail.", "The rest of the states lies in shells that aren't named, such as most elements' outer s, or in no orbital, as between the atoms. Most metals' empty p shells aren't projected on, so their neighbours' counts and shares take in part of that weight.", "The d shell of Y is wide enough to take in part of the neighbours' states, so its weight in the filled states and at the Fermi level can be too high.", "These states are calculated without spin–orbit coupling, which would split Au 5d and Te 5p."], "caution": "The crystal's structure or ground state is in some doubt; see the notes after the results.", "values": {"filled_shells": {"Y 4d": {"electrons_per_atom": 2.1, "centre_eV": -2.22, "lower_mark_eV": -6.0, "upper_mark_eV": -0.2}, "Au 5d": {"electrons_per_atom": 9.4, "centre_eV": -5.09, "lower_mark_eV": -5.6, "upper_mark_eV": -4.4}, "Te 5s": {"electrons_per_atom": 1.7, "centre_eV": -12.38, "lower_mark_eV": -12.7, "upper_mark_eV": -11.4}, "Te 5p": {"electrons_per_atom": 4.6, "centre_eV": -4.04, "lower_mark_eV": -5.3, "upper_mark_eV": -2.7}}, "states_at_the_fermi_level_per_eV_per_atom": 0.66, "mean_states_per_eV_per_atom_in_ranges_from_the_fermi_level": {"−1.5 to 0 eV": 0.65, "−0.3 to 0 eV": 0.97, "0 to 0.3 eV": 0.42, "0 to 1.5 eV": 0.75}, "shares_at_the_fermi_level_percent": {"Y 4d": 73, "Te 5p": 3, "Au 5d": 2, "the rest": 22}, "states_at_the_fermi_level_per_eV_per_atom_of_its_element": {"Y 4d": 0.87, "Au 5d": 0.046, "Te 5s": 0.013, "Te 5p": 0.076}}, "structure": {"cell": {"a": 15.379, "b": 7.957, "c": 7.898}, "sites": [["Y", "4a", 0, 0, 0], ["Y", "16g", 0.1232, 0.1621, 0.3403], ["Au", "8f", 0, 0.1355, 0.6336], ["Te", "8d", 0.206, 0, 0]], "relaxed_in": "r²SCAN+rVV10", "starting_structure": "a calculated one from the Alexandria database"}, "ground_state": {"method": "r²SCAN+rVV10", "program": "our DFT code", "energy_above_hull_meV_per_atom": 0, "magnetic_order": "ferromagnetic", "kind_of_order_is_decided_in_this_method": false}, "notes_on_the_results": {"notes": ["Within 1.5 eV of the Fermi level the density of states, per eV and atom and averaged over about 0.1 eV, is highest (1.29) at +1.00 eV. It stays above half of that from +0.48 to +1.28 eV. Within 1.5 eV of the Fermi level it is lowest (0.28) at the lower end of that range.", "The remaining notes are on the crystal's structure and ground state.", "The magnetic order is undecided, since the lowest states are too close to rank with confidence. DFT often gives a metal weak moments that the real one lacks, so this one's may not be real."]}, "run_times": {"this_property": ["Our DFT code, r²SCAN+rVV10 single point with density of states (18 atoms, 5×5×5 k-mesh, 900-point k-mesh for the density of states, spin-polarised): 2.3 min on 16 vCPUs (AMD EPYC)."]}}